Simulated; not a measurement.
{"formula": "Ba2ScUS6", "space_group": "P2_1/c", "property": "refractive index and optical absorption", "method": {"name": "r²SCAN+rVV10 by independent particles, moved to HSE06's gap, without excitons, local fields, phonons or spin–orbit coupling", "program": "dft", "known_error": "We have no test on magnets, and in our tests on 54 other crystals with direct gaps over 1.2 eV, it missed the refractive index measured below the gap by 3% on average."}, "notes": ["In a magnet one shift for all transitions is crude, and those within an ion's own shell, which colour many such crystals, are missing. With uranium, spin–orbit coupling could lower the edge by anything from almost nothing to about 1.2 eV, and no value from this spectrum is corrected for that. If p, d or f levels of uranium form a band edge, spin–orbit coupling mixes them, which can brighten a weak or forbidden transition, though not one that parity forbids. r²SCAN+rVV10 misplaces the f levels of uranium, so the transitions from or to them are unreliable.", "Spin–orbit coupling, which is left out, splits a partly filled f shell, and may change the gap and this spectrum markedly.", "The onsets share the error of HSE06's gap. We have no test on such magnets, and in our tests on four magnetic dioxides of actinides HSE06 missed the measured gap by 0.3 eV on average.", "The remaining notes are on the crystal's structure and ground state.", "A partly filled 5f shell has several states in r²SCAN, and a calculation can end in one that is up to 0.1 eV per atom above the lowest, with another gap and another ranking of the magnetic orders.", "The ground state's moments on uranium are the spins alone, without the orbital moments that spin–orbit coupling brings. The real moments on uranium, and their order, may be quite different, or they may vanish.", "r²SCAN puts the filled 5f levels of uranium too high and the empty ones too low, so the real gap may be much wider than r²SCAN's.", "With spin–orbit coupling a gap in r²SCAN+rVV10 is usually too narrow, so it needn't be nearer the real one than the gap without.", "r²SCAN+rVV10 can choose the wrong magnetic order, or give one to a crystal that really has none."], "caution": "The crystal's structure or ground state is in some doubt; see the notes after the results.", "structure": {"cell": {"a": 7.094, "b": 7.187, "c": 12.328, "beta": 125.01}, "sites": [["Ba", "4e", 0.2386, 0.0478, 0.7493], ["Sc", "2a", 0, 0, 0], ["U", "2d", 0.5, 0, 0.5], ["S", "4e", 0.1726, 0.2117, 0.4643], ["S", "4e", 0.2523, 0.7086, 0.4644], ["S", "4e", 0.3161, 0.0075, 0.248]], "relaxed_in": "r²SCAN+rVV10", "starting_structure": "a calculated one from the Alexandria database"}, "values": {"refractive_index_at_long_wavelengths": 2.49, "electronic_permittivity": 6.18, "refractive_index_at_589_nm": 2.69, "birefringence_at_long_wavelengths": 0.009, "birefringence_at_589_nm": 0.009, "abbe_number": null, "onset_of_direct_absorption_at_1_per_μm_eV": 2.87, "onset_above_band_gap_eV": 0.51, "onset_of_direct_absorption_at_10_per_μm_eV": 3.03, "direct_absorption_at_589_nm_per_μm": 0, "efficiency_of_an_ideal_solar_cell_0.5_μm_thick_by_direct_absorption_percent": 5.7}, "ground_state": {"method": "r²SCAN+rVV10", "program": "dft", "energy_above_hull_meV_per_atom": 0, "magnetic_order": "antiferromagnetic"}, "notes_on_the_results": {"notes": ["Every transition is moved up by 1.10 eV, which makes the least direct gap 2.43 eV, as in HSE06. The band gap in HSE06 is 2.36 eV, and without phonons nothing is absorbed between the two.", "The transition across r²SCAN+rVV10's least direct gap is forbidden or nearly so: its Kane energy 2|p|²/m is under 0.01 eV. The first transition at that point whose mean Kane energy is 1 eV or more lies 1.16 eV higher.", "Direct absorption that is under 1 per μm, but can still matter in a thick piece, begins at the least direct gap of 2.43 eV.", "The polarisations' onsets lie close together: their spread, from where one reaches 1 per μm to where all do, is 0.03 eV.", "Up to 9 eV, the mean ε₂, smoothed by 0.1 eV, has peaks of 6.1 at 3.4 eV, 6.4 at 6.4 eV and 6.4 at 7.2 eV.", "The mean index rises by 0.2223 from 656 to 486 nm, for an Abbe number of 7.6, which doesn't count, since the crystal absorbs at or near those wavelengths.", "Sunlight (AM1.5G) offers 8.0 mA/cm² above the band gap of 2.36 eV, of which a film 500 nm thick on a mirror, with no reflection at its front, absorbs 3.0 by direct transitions. With only the radiative loss of a perfect absorber with that gap, a film's efficiency would be 5.7%.", "The remaining notes are on the crystal's structure and ground state.", "The ground state's band edges weren't searched for again with spin–orbit coupling, so its gap with that may be too wide."]}, "run_times": {"this_property": ["HSE06 single point with band energies, 2 runs (40 atoms, 9 k-points, bands at 7 k-points, spin-polarised): 18 to 23 min each on 32 vCPUs.", "PBEsol+U single point, 2 runs (40 atoms, 2 k-points, spin-polarised): 40 to 48 s each on 4 vCPUs (Intel Xeon).", "PBEsol+U search for the lowest filling of the orbitals (40 atoms, 2 k-points, spin-polarised, light settings): 48 s on 4 vCPUs (Intel Xeon).", "r²SCAN+rVV10 single point with independent-particle optics, 2 runs (40 atoms, 48 k-points, spin-polarised): 3.0 min (1 k-point for the optics, 168 empty bands) and 1.9 h (293 empty bands, k·p interpolation between the k-points) on 16 vCPUs.", "Together these used 53 vCPU-hours."]}}